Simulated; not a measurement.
{"formula": "CoMoO3(SeO3)·H2O", "space_group": "P-1", "property": "refractive index and optical absorption", "method": {"name": "r²SCAN+U by independent particles, moved to HSE06's gap, without excitons, local fields, phonons or spin–orbit coupling", "program": "dft", "known_error": "We have no test on magnets, and in our tests on 54 other crystals with direct gaps over 1.2 eV, it missed the refractive index measured below the gap by 3% on average."}, "notes": ["In a magnet one shift for all transitions is crude, and those within an ion's own shell, which colour many such crystals, are missing.", "The onsets share the error of HSE06's gap. In our tests on 44 magnetic insulators of 3d metals, HSE06 missed the measured gap, mostly an edge of absorption, by 0.7 eV on average, and was usually too wide.", "The remaining notes are on the crystal's structure and ground state.", "In our tests on oxides, the gap in r²SCAN with a U missed measured ones by 0.5 eV on average, and was about as often too wide as too narrow.", "r²SCAN+U can choose the wrong magnetic order, or give one to a crystal that really has none."], "structure": {"cell": {"a": 4.973, "b": 6.622, "c": 8.876, "alpha": 91.04, "beta": 97.75, "gamma": 110.07}, "sites": [["Co", "1a", 0, 0, 0], ["Co", "1h", 0.5, 0.5, 0.5], ["Mo", "2i", 0.2056, 0.9052, 0.6056], ["H", "2i", 0.3839, 0.3644, 0.1365], ["H", "2i", 0.4624, 0.7411, 0.9809], ["Se", "2i", 0.1405, 0.6885, 0.2415], ["O", "2i", 0.1459, 0.9583, 0.7864], ["O", "2i", 0.1636, 0.1897, 0.5103], ["O", "2i", 0.2153, 0.7839, 0.0735], ["O", "2i", 0.2687, 0.6619, 0.6048], ["O", "2i", 0.3341, 0.5261, 0.2776], ["O", "2i", 0.3677, 0.9145, 0.3712], ["O", "2i", 0.3571, 0.256, 0.0541]], "relaxed_in": "r²SCAN+U (U = 2.3 eV on Co and 2.7 eV on Mo)", "starting_structure": "a measured one from the Crystallography Open Database"}, "values": {"refractive_index_at_long_wavelengths": 2.08, "electronic_permittivity": 4.31, "refractive_index_at_589_nm": 2.16, "refractive_index_at_589_nm_by_polarisation": {"at 45° from a": 2.01, "at 51° from c": 2.18, "at 40° from b": 2.28}, "birefringence_at_long_wavelengths": 0.232, "birefringence_at_589_nm": 0.264, "abbe_number": 16, "onset_of_direct_absorption_at_1_per_μm_eV": 3.42, "onset_above_band_gap_eV": 0.07, "onset_of_direct_absorption_at_10_per_μm_eV": 3.8, "direct_absorption_at_589_nm_per_μm": 0, "efficiency_of_an_ideal_solar_cell_0.5_μm_thick_by_direct_absorption_percent": 1.6}, "ground_state": {"method": "r²SCAN+U", "program": "dft", "energy_above_hull_meV_per_atom": 0, "magnetic_order": "antiferromagnetic"}, "notes_on_the_results": {"notes": ["Every transition is moved up by 0.66 eV, which makes the least direct gap 3.39 eV, as in HSE06. The band gap in HSE06 is 3.35 eV, and without phonons nothing is absorbed between the two.", "The transition across r²SCAN+U's least direct gap is weak: its Kane energy 2|p|²/m is 0.03 eV, as a mean over polarisations. The first transition at that point whose mean Kane energy is 1 eV or more lies 2.34 eV higher.", "Some polarisation reaches 1 per μm at 3.39 eV, and at 3.53 eV all of them do, a spread of 0.14 eV. The first polarisation lies at 44° from c and the last at 47° from b, 83° apart.", "Up to 10 eV, the mean ε₂, smoothed, has peaks of 4.1 at 5.7 eV and 4.1 at 8.0 eV."]}, "run_times": {"this_property": ["HSE06 single point with band energies (48 atoms, 20 k-points, bands at 8 k-points, spin-polarised): 2.8 min on 32 vCPUs (AMD EPYC).", "r²SCAN+U single point with independent-particle optics, 2 runs (48 atoms, 84 k-points, spin-polarised): 4.1 min (1 k-point for the optics, 110 empty bands) and 47 min (165 empty bands) on 16 vCPUs (AMD EPYC).", "Together these used 15 vCPU-hours."]}}